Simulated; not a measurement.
{"formula": "LaNiPd", "space_group": "Immm", "property": "electric field gradients and quadrupole couplings", "method": {"name": "r²SCAN", "program": "our DFT code", "known_error": "In our tests on 74 crystals, none a known magnet or with a U, 83 quadrupole couplings lay typically 10% from the measured ones, but small ones can be far off, and in four salts with nearly degenerate d orbitals Fe's Mössbauer splittings were mostly 1.6 to 3 times too large."}, "notes": ["The gradients are for atoms at rest. Vzz is the tensor's principal value of largest size. A coupling is the size of eQVzz/h, for the isotope's tabulated quadrupole moment Q (Stone, IAEA, INDC(NDS)-0833, 2021).", "The gradient at Pd is what is left of large parts that cancel. In our repeats of gradients over 0.3 × 10²¹ V/m² that passed our other checks, our DFT code's and VASP's sizes differed by over a quarter at 3 of 36 sites of Pd and 12 of 55 of Pt.", "The gradient at Ni is less sure than the known error says. In our repeats of gradients over 0.3 × 10²¹ V/m² that passed our other checks, our DFT code's and VASP's sizes differed by over a quarter at 17 of 48 sites of Ni and 12 of 44 of Ir, against 4% of all others.", "The gradients are those of the magnetic state, whose order, uneven filling of the orbitals or slight distortion can give a site a gradient or an asymmetry that the structure's symmetry forbids. Where it makes a site's atoms differ, the largest is given. An NQR line leaves out the hyperfine field of that order, which would split it."], "caution": "Some of these results are doubtful; see the notes after them.", "values": {"sites": {"La": {"Vzz_1e21_V_per_m2": -4.44, "asymmetry": 0.01, "Vzz_axis": "along c", "isotope": "139La", "quadrupole_coupling_size_MHz": 22.1, "highest_NQR_line_MHz": 4.74}, "Ni": {"Vzz_1e21_V_per_m2": -1.11, "asymmetry": 0.19, "isotope": "61Ni", "quadrupole_coupling_size_MHz": 4.34, "highest_NQR_line_MHz": 2.18}, "Pd": {"Vzz_1e21_V_per_m2": 7.89, "asymmetry": 0.2, "isotope": "105Pd", "quadrupole_coupling_size_MHz": 126, "highest_NQR_line_MHz": 37.5}}}, "structure": {"cell": {"a": 4.222, "b": 7.552, "c": 7.884}, "sites": [["La", "4i", 0, 0, 0.2511], ["Ni", "4g", 0, 0.3499, 0], ["Pd", "4h", 0, 0.322, 0.5]], "relaxed_in": "r²SCAN", "starting_structure": "a calculated one from the Alexandria database"}, "ground_state": {"method": "r²SCAN", "program": "our DFT code", "energy_above_hull_meV_per_atom": 90, "magnetic_order": "antiferromagnetic", "kind_of_order_is_decided_in_this_method": false}, "notes_on_the_results": {"notes": ["At Ni and Pd, a coarser mesh of k-points may change the gradient by up to a quarter, or by 0.04 × 10²¹ V/m² where it is small.", "The remaining notes are on the crystal's structure and ground state.", "The magnetic order is undecided, since the lowest states are too close to rank with confidence. DFT often gives a metal weak moments that the real one lacks, so this one's may not be real."]}, "run_times": {"this_property": ["Our DFT code, r²SCAN single point with electric field gradients, 2 runs (12 atoms, spin-polarised): 38 s (384 k-points) and 2.1 min (810 k-points) on 16 vCPUs (AMD EPYC)."]}}